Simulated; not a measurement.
{"series": "Selective deposition: SiH(NMe₂)₃ [tris(dimethylamino)silane], after aniline, on two surfaces. The first is each member in turn, and the second is amorphous SiO₂ with 4.1 OH per nm²", "what_changes": "the first surface", "about": "These values are gathered from the members' own records, and the series may have further members that aren't given here. A pair of members is compared in the methods that have both. The methods disagree on it if two put it in opposite orders, each by more than any stated margin, and it's otherwise too close to tell if one is within that margin. Signs are counted likewise. A percentage is null where the mean size is within the margin. Agreement between methods doesn't show that they're right.", "quantities": [{"quantity": "the inhibitor's binding energy on the first clean surface less that on the second, in eV, which is negative where the first binds it more strongly", "methods_and_checks": ["Plane-wave PAW DFT, on periodic slabs. Learned potentials quenched any glass and proposed the poses and paths, and r²SCAN+rVV10 refined the lowest, so it gives the structures, bond lengths and charges. The other functionals' energies are single points on those structures, with hybrids only where the slab has a gap. A lower pose or path may exist, and only a few sorts of first reaction were searched. This method's transition states missed our check against measurements: r²SCAN+rVV10 put 18 of 19, mostly of small molecules on silicon and metals, lower against the gas than experiments do, and was off by 0.38 eV on average (76% of their mean size, or 3.7 decades in a rate at 250 °C), and rev-vdW-DF2 by 0.30 eV (59%). A second check judged r²SCAN+rVV10's mean errors by pass marks that we fixed beforehand. Its measurements are mostly of small molecules, and its desorptions mostly of weakly bound ones, near 200 K. The 55 free-energy barriers to desorption from metals were 22% off, mostly too high, which passes, but is no better than guessing one value for all (rev-vdW-DF2 was 30% off, mostly too low, and misses). Without Au and Ag r²SCAN+rVV10's error is 32%, which would miss. The 31 on bare oxides and graphite were 18% off, which passes (rev-vdW-DF2 was 29% off, and misses). The 20 prefactors of desorption were 1.5 decades off, mostly too high, which only just passes, but is no better than guessing one value for all. The 16 free-energy barriers to a first reaction on metals were 26% off, mostly too low, which misses (rev-vdW-DF2 was 26% off, mostly too low, and misses). The 14 free-energy barriers to a layer's decomposition on metals were 51% off, mostly too high, which misses, and is no better than guessing one value for all (rev-vdW-DF2 was 50% off, and misses). The worst was four times too high, in a perfect layer that left its fragments no free site, and 3 more layers gave no value. The 10 chances that a precursor reacts at a collision were 4.2 decades off, too high in 8, which misses, and is no better than guessing one value for all (rev-vdW-DF2 was 4.0 decades off, too high in 8, and misses). About half of those references are our estimates from the dose that saturates a face, whereas the calculation is for its best site. The 12 chances that H₂ or CH₄ reacts at a collision with a metal were 1.6 decades off, too high in 12, which passes (rev-vdW-DF2 was 1.0 decades off, too high in 10, and passes). The 43 full layers' densities were 27% off, which misses. On metals the outcome was right for 42 of 43 molecules that react on heating, and 18 of 27 that leave whole, which misses. Another 5 of its slowest cases hadn't ended. No rate was checked for a precursor of Mo, Ru or Hf, on a native oxide, or for any precursor on a layer. These are calculated steps on ideal slabs, and no forecast of whether or where a film grows, even where the methods agree. A rule that we built on such steps called 22 of 50 published cases of selective deposition rightly (44%), where always saying “no selectivity” gets 25."], "members": [{"member": "bare Cu(111)", "r²SCAN+rVV10": -0.05, "rev-vdW-DF2": 0.17, "optB88-vdW": 0.34}, {"member": "bare Ru(0001)", "r²SCAN+rVV10": -2.34, "rev-vdW-DF2": -2.0, "optB88-vdW": -1.44}, {"member": "bare W(110)", "r²SCAN+rVV10": -2.55, "rev-vdW-DF2": -2.17, "optB88-vdW": -1.6}], "agreement": {"margin": 0.05, "all methods": {"on_each_member's_sign": {"agree": 2, "disagree": 0, "too_close_to_tell": 1}, "on_each_pair's_order": {"agree": 3, "disagree": 0}}, "rev-vdW-DF2 against r²SCAN+rVV10": {"on_each_member's_sign": {"agree": 2, "disagree": 0, "too_close_to_tell": 1}, "on_each_pair's_order": {"agree": 3, "disagree": 0}, "mean_difference": 0.313, "mean_absolute_difference_as_percent_of_the_mean_size": 19.0, "mean_absolute_difference_in_changes_between_members_as_percent_of_their_mean_size": 6.4}, "optB88-vdW against r²SCAN+rVV10": {"on_each_member's_sign": {"agree": 2, "disagree": 0, "too_close_to_tell": 1}, "on_each_pair's_order": {"agree": 3, "disagree": 0}, "mean_difference": 0.747, "mean_absolute_difference_as_percent_of_the_mean_size": 45.3, "mean_absolute_difference_in_changes_between_members_as_percent_of_their_mean_size": 22.4}}}]}